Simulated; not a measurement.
{"formula": "ZrSnS3", "space_group": "Pnma", "property": "point defect", "of": {"defect": "Sb on Sn's site"}, "method": {"name": "r²SCAN+rVV10 supercell at one k-point, searched from several starting structures in PBEsol, corrected for its size, and set against HSE06's band edges", "program": "VASP 6.6.1, with our DFT code for the band edges and the permittivity, and pydefect 0.10.1 for the correction"}, "notes": ["Charges from +1 to −1 were calculated, in a supercell of 60 atoms whose images lie 10.0 Å apart. There, at one mean-value k-point, away from Γ, VASP relaxed ten defect structures with PBEsol, and then, with r²SCAN+rVV10, the best at each charge that the defect held. A relaxation stops, often at its first step in the second functional, once it is predicted to gain under 4 meV more in the first or 8 meV in the second, and that gain is counted. One that runs out of steps may have up to 50 meV left. The size correction (after Kumagai and Oba) uses a static permittivity of 16 to 31 by axis.", "Only the nearest neighbours are listed, so longer bonds may be left out.", "The remaining notes are on the crystal's structure and ground state.", "The gap in r²SCAN+rVV10 is typically 20 to 30% too narrow, by our tests."], "caution": "Some of these results are doubtful; see the notes after them.", "structure": {"cell": {"a": 9.303, "b": 3.728, "c": 13.83}, "sites": [["Zr", "4c", 0.1622, 0.25, 0.0484], ["Sn", "4c", 0.0445, 0.25, 0.6715], ["S", "4c", 0.0113, 0.25, 0.8921], ["S", "4c", 0.1702, 0.25, 0.4928], ["S", "4c", 0.2719, 0.25, 0.2167]], "relaxed_in": "r²SCAN+rVV10", "starting_structure": "a measured one from the Crystallography Open Database"}, "values": {"host_band_gap_eV": 1.52, "stable_charges": [1, 0], "further_charges_may_be_stable": true, "transition_levels": [{"charges": "+1/0", "above_valence_band_eV": null, "below_conduction_band_eV": null}], "formation_energy_with_fermi_level_at_valence_band_top_eV": {"+1": -0.76, "0": null}, "formation_energy_with_fermi_level_in_mid_gap_eV": 0.0, "growth_for_these_energies": {"favours_the_defect": "most", "chemical_potentials_from_elements_at_0_K_eV": {"Sb": 0.0, "Sn": -0.59}, "in_equilibrium_with": ["elemental Sb", "solid ZrS₂ from the Materials Project", "solid Sb₂S₃ from the Materials Project"]}, "unpaired_electrons": {"+1": 0, "0": 1}}, "ground_state": {"method": "r²SCAN+rVV10", "program": "our DFT code", "energy_above_hull_meV_per_atom": 0, "magnetic_order": "none"}, "notes_on_the_results": {"notes": ["Aligned by the mean electrostatic potential, HSE06's valence-band top lies 0.20 eV below r²SCAN+rVV10's, and its conduction-band bottom 0.20 eV above r²SCAN+rVV10's, whose gap is 1.13 eV with the supercell's settings. These values leave out spin–orbit coupling, which hardly changes the ground state's gap. Unless it is said below, a deep level stays put while those edges move, so its depth changes by that edge's shift.", "It isn't known whether the defect can turn negative.", "At a charge of +1, it has 4 S at 2.47 to 2.99 Å, where Sn had 4 S at 2.60 to 3.07 Å. At a charge of 0 the defect has the localised electron. It is shared by two Zr, which close from 3.73 to 3.57 Å and hold 29% and 20% of its orbital.", "At a charge of −1 the extra electrons spread widely from each of the search's usual starting structures that settled in PBEsol, whose conduction band lies too low. So four distorted starting structures were relaxed again at a k-point where that band lies 0.23 eV higher. The lowest structure that kept those electrons localised gave no such state back at the usual k-point, with its atoms held. A DX centre isn't ruled out.", "These further numbers aren't settled. The distortion that traps the electron costs 0.26 eV, so that its light would peak at 1.13 eV.", "At a charge of 0 the electron is loosely trapped. In our tests such ones came out up to 1.1 eV deeper than in HSE06, so that charge's energy and levels aren't settled.", "These numbers aren't settled, and are only for information. With the Fermi level at the valence-band top, the formation energy came out at 0.63 eV at a charge of 0. A localised carrier's energy is from an orbital of the distorted cell without it, and moves with its band edge from r²SCAN to HSE06. Counted from the valence-band top, the runs put the level (+1/0) at 1.40 eV.", "With the Fermi level less than 0.76 eV above the valence-band top its energy is below zero, so it would form until it had pushed the Fermi level back."], "on_the_method": {"known_error": "Twenty donors' levels were 0.15 eV from measured ones on average, but the seven deeper than 0.1 eV were 0.4 off and the worst 1.4; formation energies were 0.5 eV off for Schottky and Frenkel pairs, nearly all in halides, and a like calculation of neutral oxygen vacancies was 0.8 eV off."}}, "run_times": {"this_property": ["Our DFT code, r²SCAN single point, 2 runs (20 atoms): 8 s (20 k-points) and 48 s (84 k-points) on 4 vCPUs.", "Our DFT code, r²SCAN single point with band energies (20 atoms, 20 k-points, bands at 93 k-points): 15 s on 16 vCPUs (AMD EPYC).", "Our DFT code, r²SCAN single point with band energies (20 atoms, 20 k-points, bands at 14 k-points): 28 s on 4 vCPUs (Intel Xeon).", "Our DFT code, HSE06 single point with band energies (20 atoms, 32 k-points, bands at 3 k-points): 2.9 min on 32 vCPUs (AMD EPYC).", "Our DFT code, r²SCAN single point with band energies (20 atoms, 48 k-points, bands at 4 k-points): 16 s on 4 vCPUs (AMD EPYC).", "Our DFT code, r²SCAN DFPT Γ-point phonons, permittivity and Born charges with their ground state (20 atoms, 60 k-points, further k-points of its own for the field's response): 2.4 min on 16 vCPUs (AMD EPYC).", "pydefect, finite-size charge corrections, 13 runs: 2 to 4 s each on 4 vCPUs (AMD EPYC), summing to 35 s.", "Its runs, timed or not, include those on the perfect crystal, and any on an element, but not those behind its hull of competing phases."]}}